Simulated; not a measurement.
{"formula": "SrMgZn17", "space_group": "R3m", "property": "electric field gradients and quadrupole couplings", "method": {"name": "r²SCAN", "program": "dft", "known_error": "In our tests on 74 crystals, 83 quadrupole couplings of various elements lay typically 10% from the measured ones, and within 25% four times in five, though small ones can be far off."}, "notes": ["The gradients are for atoms at rest. Vzz is the tensor's principal value of largest size. A coupling is the size of eQVzz/h, for the isotope's tabulated quadrupole moment Q (Stone, IAEA, INDC(NDS)-0833, 2021). A site's number counts its element's sites in the structure's order."], "caution": "Some of these results are doubtful; see the notes after them.", "structure": {"cell": {"a": 8.951, "c": 13.021}, "sites": [["Sr", "3a", 0, 0, 0.0001], ["Mg", "3a", 0, 0, 0.3082], ["Zn", "3a", 0, 0, 0.5523], ["Zn", "3a", 0, 0, 0.7543], ["Zn", "9b", 0.1675, 0.8325, 0.1455], ["Zn", "9b", 0.1706, 0.8294, 0.4961], ["Zn", "9b", 0.172, 0.828, 0.8392], ["Zn", "18c", 0.0385, 0.3665, 0.3266]], "relaxed_in": "r²SCAN", "starting_structure": "a calculated one from the Alexandria database"}, "values": {"sites": {"Sr": {"Vzz_1e21_V_per_m2": 0.79, "asymmetry": 0.0, "isotope": "87Sr", "quadrupole_coupling_size_MHz": 5.83, "highest_NQR_line_MHz": 0.971}, "Mg": {"Vzz_1e21_V_per_m2": 0.18, "asymmetry": 0.0, "isotope": "25Mg", "quadrupole_coupling_size_MHz": 0.847, "highest_NQR_line_MHz": 0.254}, "Zn1": {"Vzz_1e21_V_per_m2": -0.62, "asymmetry": 0.0, "Vzz_axis": "along c (towards a neighbouring Zn)", "isotope": "67Zn", "quadrupole_coupling_size_MHz": 1.82, "highest_NQR_line_MHz": 0.547}, "Zn2": {"Vzz_1e21_V_per_m2": -1.75, "asymmetry": 0.0, "Vzz_axis": "along c (towards a neighbouring Zn)", "isotope": "67Zn", "quadrupole_coupling_size_MHz": 5.16, "highest_NQR_line_MHz": 1.55}, "Zn3": {"Vzz_1e21_V_per_m2": 2.27, "asymmetry": 0.52, "Vzz_axis": "at 62° to its shortest bond (to Zn)", "isotope": "67Zn", "quadrupole_coupling_size_MHz": 6.7, "highest_NQR_line_MHz": 1.92}, "Zn4": {"Vzz_1e21_V_per_m2": -1.36, "asymmetry": 0.61, "Vzz_axis": "at 32° to its shortest bond (to Zn)", "isotope": "67Zn", "quadrupole_coupling_size_MHz": 4.02, "highest_NQR_line_MHz": 1.13}, "Zn5": {"Vzz_1e21_V_per_m2": 1.95, "asymmetry": 0.15, "Vzz_axis": "at 75° to its shortest bond (to Zn)", "isotope": "67Zn", "quadrupole_coupling_size_MHz": 5.76, "highest_NQR_line_MHz": 1.72}, "Zn6": {"Vzz_1e21_V_per_m2": 3.11, "asymmetry": 0.62, "Vzz_axis": "at right angles to c", "isotope": "67Zn", "quadrupole_coupling_size_MHz": 9.17, "highest_NQR_line_MHz": 2.58}}}, "ground_state": {"method": "r²SCAN", "program": "dft", "energy_above_hull_meV_per_atom": 86, "magnetic_order": "none"}, "notes_on_the_results": {"notes": ["At Zn1, a coarser mesh of k-points changes the gradient by 11%.", "At Zn4, a coarser mesh of k-points changes the gradient by 5%.", "At Sr and Mg, a coarser mesh of k-points may change the gradient by up to a quarter, or by 0.04 × 10²¹ V/m² where it is small."]}, "run_times": {"this_property": ["r²SCAN single point with electric field gradients, 2 runs (19 atoms): 30 s (400 k-points) and 81 s (720 k-points) on 16 vCPUs."]}}